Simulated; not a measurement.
{"formula": "Pb2SmAl3O8", "space_group": "Pn-3m", "property": "point defect", "of": {"defect": "Sm on Pb's site"}, "method": {"name": "HSE06 supercell at one k-point, with the atoms held where r²SCAN left them after a search in PBEsol, and corrected for its size, with the 4f electrons of Sm held in the core, as many as Sm³⁺ has", "program": "VASP 6.6.1, with our DFT code for the band gap and the permittivities, and pydefect 0.10.1 for the correction", "known_error": "This sort of defect wasn't checked systematically, but donors' levels deeper than 0.1 eV were 0.3 eV from measured ones on average, and anion vacancies' 0.5 eV; any level at which the 4f shell of Sm gains or loses an electron is missing, and so is any charge that needs one."}, "notes": ["Charges from +1 to −1 were calculated, in a supercell of 56 atoms whose images lie 9.5 Å apart. There, at one mean-value k-point, away from Γ, VASP relaxed ten defect structures with PBEsol, and then, with r²SCAN, the best at each charge that the defect held. A relaxation stops, often at its first step in the second functional, once it is predicted to gain under 4 meV more in the first or 8 meV in the second, and that gain is counted. One that runs out of steps may have up to 50 meV left. The size correction (after Kumagai and Oba) uses a static permittivity of 14.6.", "Only the nearest neighbours are listed, so longer bonds may be left out.", "In such a compound of Pb, HSE06's gap may be too wide as well as too narrow, and the levels' depths err with it.", "The remaining notes are on the crystal's structure and ground state.", "Sm is calculated as trivalent, with its 4f electrons held in the core, so their moment and levels are left out. Its PAW file is pslibrary's, regenerated with an added f projector that was set by agreement with VASP.", "Sm's empty 4f level may really lie below the conduction band, and narrow the gap.", "The gap in r²SCAN is usually too narrow, unless a real 4f level lies inside it.", "With spin–orbit coupling a gap in r²SCAN is usually too narrow, so it needn't be nearer the real one than the gap without.", "The ground state's values with spin–orbit coupling are our DFT code's without it, plus the changes that VASP finds in r²SCAN, since our DFT code can't add it with our PAW files that hold 4f electrons in the core."], "caution": "Some of these results are doubtful; see the notes after them.", "structure": {"origin_choice": 2, "cell": {"a": 9.506}, "sites": [["Pb", "8e", 0.3832, 0.3832, 0.3832], ["Sm", "4b", 0, 0, 0], ["Al", "12f", 0.5, 0.25, 0.75], ["O", "8e", 0.1404, 0.1404, 0.1404], ["O", "24k", 0.0928, 0.0928, 0.7642]], "relaxed_in": "r²SCAN", "starting_structure": "a measured one from the Crystallography Open Database"}, "values": {"host_band_gap_eV": 4.07, "stable_charges": null, "transition_levels": [{"charges": "+1/0", "above_valence_band_eV": null, "below_conduction_band_eV": null}, {"charges": "0/-1", "above_valence_band_eV": null, "below_conduction_band_eV": null}]}, "ground_state": {"method": "r²SCAN", "program": "our DFT code", "energy_above_hull_meV_per_atom": 18, "magnetic_order_without_4f_moments": "none"}, "notes_on_the_results": {"notes": ["The perfect crystal gains by a distortion that a defect or a carrier set off in another calculation, so it is probably unstable at 0 K, and these numbers are for the undistorted form.", "VASP then ran HSE06 on four of the defect's structures and on the perfect cell, with the atoms held. Those are the states that were stable in r²SCAN or might become so, and the hybrid hasn't tested any other charge. The valence-band top is the perfect cell's highest level, moved by r²SCAN's step from its k-point to the true top, and the gap of 4.1 eV is HSE06's by our DFT code. These values leave out spin–orbit coupling, which narrows the ground state's gap by 0.46 eV. The 4f electrons of Sm are held in the core, so any band edge, level or trapping that they would bring is left out.", "As the Fermi level rises through the gap, the defect's charge seems to go from +1 to 0, then −1. (+1/0) isn't settled: at a charge of 0, the study in r²SCAN, with self-interaction taken out, traps its electron, and the hybrid binds it less than that study does, and by under 0.6 eV if at all, on a structure from that study. Whatever that state's energy, the charges +1 and −1 cross 3.99 eV above the valence-band top and 0.08 eV below the conduction-band bottom, so the donor level is at least that deep. (0/−1) isn't settled: at a charge of 0, the study in r²SCAN, with self-interaction taken out, traps its electron, and the hybrid binds it less than that study does, and by under 0.6 eV if at all, on a structure from that study. The charge of −1 may not be stable at all, since the state at a charge of 0 may lie lower.", "Counting from the valence-band top, the study from r²SCAN's energies, in the same gap, has (+1/0) at 3.47 eV. That study's energy at a charge of 0 isn't plain r²SCAN's, whose self-interaction tends to spread a carrier. The trapped electron's energy is taken from its orbital, as calculated in the same structure without that carrier.", "At a charge of +1, it has 6 O at 2.34 to 2.55 Å, where Pb had 3 O at 2.33 Å. At a charge of −1, it has 5 O at 2.19 to 2.64 Å, where Pb had 3 O at 2.33 Å.", "With self-interaction taken out, the study in r²SCAN traps an electron 0.60 eV from the conduction-band bottom, at a charge of 0. Methods can differ by half an eV or more on such a carrier, even on one structure.", "At a charge of −1 the extra electrons spread widely from each of the search's usual starting structures that settled in PBEsol, whose conduction band lies too low. So three distorted starting structures were relaxed again at a k-point where that band lies 0.31 eV higher. The lowest structure that kept those electrons localised was relaxed in r²SCAN at the usual k-point, and kept them there too.", "These further numbers aren't settled. A state at a charge of 0 isn't counted, since a carrier is bound less than in r²SCAN with its self-interaction taken out. If it is counted, then by HSE06's own states, at +1, 0 and −1, (+1/0) lies 0.09 eV below the conduction-band bottom, and (0/−1) lies 0.08 eV below the conduction-band bottom.", "No starting structure put a second electron into the first one's distortion, so a state with two may lie lower than any here, which would deepen its level or add one.", "The remaining notes are on the crystal's structure and ground state.", "The ground state's band edges weren't searched for again with spin–orbit coupling, so its gap with that may be too wide."]}, "run_times": {"this_property": ["Our DFT code, r²SCAN single point (56 atoms, 3×3×3 k-mesh): 30 s on 4 vCPUs (Intel Xeon).", "Our DFT code, HSE06 single point with band energies (56 atoms, 2×2×2 k-mesh, bands at 1 k-point): 3.1 min on 32 vCPUs (Intel Xeon).", "Our DFT code, r²SCAN single point with band energies (56 atoms, 3×3×3 k-mesh, bands at 4 k-points): 13 s on 16 vCPUs (Intel Xeon).", "Our DFT code, r²SCAN DFPT Γ-point phonons, permittivity and Born charges with their ground state (56 atoms, 3×3×3 k-mesh): 25 min on 16 vCPUs (AMD EPYC).", "pydefect, finite-size charge corrections, 20 runs: 2 to 5 s each on 4 vCPUs (AMD EPYC), summing to 56 s.", "Its runs, timed or not, include those on the perfect crystal, and the semilocal search for the defect's structures."]}}